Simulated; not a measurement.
{"formula": "In5P3Te3", "space_group": "Pmm2", "property": "optical response and colour of a metal", "method": {"name": "r²SCAN+rVV10", "program": "dft", "known_error": "In our tests on 21 metals, its reflectance near 633 nm missed the measured one by 4 percentage points in the median, but by 19 to 28 in copper, TiN and AuAl₂, and in an earlier test by 38 in VN."}, "notes": ["The spectrum is that of independent particles, without local fields or spin–orbit coupling. The free electrons' damping isn't calculated, but taken as 0.1 eV. The transitions between bands are smeared by 0.1 eV, and their lifetimes, which would smooth peaks and dips, are left out.", "A reflectance is a flat surface's at normal incidence, and the colour is that of its mirror reflection in daylight. They and ε are means over polarisations. The film is free-standing and has that mean ε, and the sunlight is AM1.5G. The sphere is far smaller than the wavelength, and a value for a range is a mean over photon energy."], "caution": "Some of these results are doubtful; see the notes after them.", "structure": {"cell": {"a": 4.247, "b": 12.805, "c": 6.04}, "sites": [["In", "1a", 0, 0, 0], ["In", "2g", 0, 0.3297, 0.0368], ["In", "2h", 0.5, 0.1566, 0.4989], ["P", "1c", 0.5, 0, 0.7594], ["P", "2g", 0, 0.159, 0.2578], ["Te", "1b", 0, 0.5, 0.3113], ["Te", "2h", 0.5, 0.3465, 0.7314]], "relaxed_in": "r²SCAN+rVV10", "starting_structure": "a calculated one, made by putting other elements into a structure from the Materials Project or the Crystallography Open Database and relaxing it with the learned potential PET-OMat"}, "values": {"unscreened_plasma_energy_of_free_electrons_eV": null, "polarisation_of_plasmon_and_onset": "none, as they are those of the mean ε", "lowest_plasmon_eV": null, "interband_onset_eV": 1.16, "reflectance_percent": {"450 nm": 36, "550 nm": 35, "633 nm": 33, "650 nm": 34}, "permittivity_at_633_nm": {"ε1": 13, "ε2": 4.0}, "interband_ε2": {"0.5 eV": 0.56, "0.75 eV": 0.36, "1 eV": 0.39, "1.25 eV": 1.4, "1.5 eV": 1.7, "2 eV": 4.0, "3 eV": 9.5, "5 eV": 12}, "colour_CIELAB": {"L*": 66, "a*": -2, "b*": -2, "C*": 3}, "sunlight_absorbed_by_an_opaque_piece_percent": 67, "daylight_through_a_10_nm_film_percent": 48, "width_of_hyperbolic_range_eV": 0.0, "absorption_of_a_small_sphere_in_water_um2_per_um3": {"400 to 700 nm": 5.6, "700 to 1350 nm": 0.85}, "mean_interband_ε2_from_800_to_2500_nm": 0.84}, "ground_state": {"method": "r²SCAN+rVV10", "program": "dft", "energy_above_hull_meV_per_atom": 17, "magnetic_order": "none"}, "notes_on_the_results": {"notes": ["In this method it is a semimetal, whose few free carriers depend on how the Fermi level is smeared. Their plasma energy comes out about 0.2 eV (0.2 along a, 0.1 along b and 0.1 along c), which is too rough to count as a value, and the plasmon gets none either.", "Up to 8 eV, the mean ε₂ of the transitions between bands has a local peak of 17 at 4.4 eV. It first reaches 1 at 1.16 eV.", "The absorption of a small sphere of it in water has no strong, clear peak between 0.5 and 5 eV, but rises to 44 μm² per μm³ by 5 eV. The sphere's plasmon needs ε₁ near −3.5 and a small ε₂.", "From 4.50 eV to 4.72 eV, ε₁ is negative for one polarisation and positive for another. But to count as hyperbolic it has to be larger in size than ε₂ in both, and no such range is 0.05 eV wide. Within that stretch it comes nearest at 4.64 eV, where ε is 1.0 + 15i along a, −0.89 + 13i along b and 0.41 + 15i along c.", "The remaining notes are on the crystal's structure and ground state.", "The ground state's bands, in r²SCAN+rVV10, touch or overlap only slightly, and that functional can close a real gap."]}, "run_times": {"this_property": ["r²SCAN+rVV10 single point with independent-particle optics (11 atoms, 180 k-points, 90-point k-mesh for the optics, 154 bands, k·p interpolation between the k-points): 1.9 min on 4 vCPUs (Intel Xeon)."]}}